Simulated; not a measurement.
{"formula": "La2Sc2Mg15", "space_group": "R-3m", "property": "relaxed structure and formation energy", "method": {"name": "r²SCAN", "program": "dft", "known_error": "On alloys and other crystals with few anions or none in our tests, it missed measured formation enthalpies by 0.05 eV per atom and volumes by 1.5% on average. Its competing phases and elements may have used any of our builds. Put on one zero, their energies agreed within 0.13 meV per atom in nine of ten, but about one magnetic run in fifty ended in another state."}, "notes": ["A learned potential took the relaxation's first steps, and DFT finished it. No distortion of lower symmetry was looked for, except any that an order of spins or orbitals brings, so the crystal may be unstable against one.", "The hull is built from a list of measured and predicted phases of these elements, in the same method. Most of those were relaxed by a learned potential and then loosely by DFT, which in a few left the potential's cell as it was.", "In our tests the cohesive energies of 22 transition metals missed by 0.4 eV per atom on average, and a compound carries its elements' errors in proportion.", "The states at the Fermi level are averaged over about 0.1 eV.", "A label such as Mg1 counts that element's sites, in the structure's order.", "The formation energy is relative to double hcp La, hcp Sc (ferromagnetic in r²SCAN, unlike the real metal; the moments lower that metal by about 40 meV per Sc atom) and hcp Mg.", "Our list of phases has no other structure of this formula, so none was compared.", "r²SCAN can give a metal moments that are too large, or that the real one lacks, and can choose the wrong order."], "caution": "Some of these results are doubtful; see the notes after them.", "structure": {"cell": {"a": 10.453, "c": 15.184}, "sites": [["La", "6c", 0, 0, 0.332], ["Sc", "6c", 0, 0, 0.0984], ["Mg", "9d", 0.5, 0, 0.5], ["Mg", "18f", 0.293, 0, 0], ["Mg", "18h", 0.1645, 0.8355, 0.4824]], "relaxed_in": "r²SCAN", "before_relaxation": {"source": "a calculated one from the Alexandria database", "space_group": "R-3m", "cell": {"a": 10.433, "c": 15.268}, "sites": [["La", "6c", 0, 0, 0.3307], ["Sc", "6c", 0, 0, 0.0988], ["Mg", "9d", 0.5, 0, 0.5], ["Mg", "18f", 0.2912, 0, 0], ["Mg", "18h", 0.1644, 0.8356, 0.4807]]}}, "values": {"formation_energy_eV_per_atom": -0.05, "energy_above_hull_meV_per_atom": 40, "cohesive_energy_eV_per_atom": 2.24, "band_gap_eV": 0.0, "states_at_fermi_level_per_eV_per_atom": 0.67, "unenhanced_sommerfeld_coefficient_mJ_per_K2_per_mol_of_atoms": 1.58, "density_g_per_cm3": 2.54, "volume_Å3_per_atom": 25.2, "magnetic_order": "ferromagnetic", "kind_of_order_is_decided_in_this_method": false, "net_moment_μB_per_formula_unit": 1.51, "dimensions_of_bonding": 3, "is_polar": false, "nearest_neighbours_Å": {"Mg–Mg": 2.98, "Sc–Sc": 2.99, "La–Sc": 3.55}, "neighbours": {"La": "1 Sc at 3.55 Å and 18 Mg at 3.71 to 4.10 Å", "Sc": "1 Sc at 2.99 Å, 12 Mg (3 at 3.19, 3 at 3.32 and 6 at 3.41 Å) and 1 La at 3.55 Å", "Mg1": "8 Mg (4 at 2.98 and 4 at 3.05 Å), 2 Sc at 3.19 Å and 2 La at 3.92 Å [icosahedron]", "Mg2": "8 Mg at 2.98 to 3.22 Å, 2 Sc at 3.41 Å and 2 La at 3.71 Å [distorted icosahedron]", "Mg3": "8 Mg at 3.03 to 3.22 Å, 1 Sc at 3.32 Å and 3 La (1 at 3.75, 1 at 3.79 and 1 at 4.10 Å)"}, "lowest_mixture_of_other_formulas": [{"formula": "La2Mg17", "space_group": "P6_3/mmc", "share_of_atoms": 0.636, "formation_energy_eV_per_atom": -0.093, "structure_is_from": "the Materials Project"}, {"formula": "ScMg", "space_group": "Pm-3m", "share_of_atoms": 0.21, "formation_energy_eV_per_atom": -0.039, "structure_is_from": "the Materials Project"}, {"formula": "LaMg3", "space_group": "Fm-3m", "share_of_atoms": 0.153, "formation_energy_eV_per_atom": -0.152, "structure_is_from": "the Materials Project"}], "energy_above_that_mixture_meV_per_atom": 40}, "notes_on_the_results": {"notes": ["The magnetic order is undecided, since the lowest states are too close to rank with confidence."]}, "run_times": {"relaxation_and_ground_state": ["The learned potential PET-MAD, first guess at the structure, which DFT may not use (19 atoms): 11 s on 4 vCPUs (Intel Xeon).", "r²SCAN single point, 2 runs (19 atoms): 12 s (80 k-points, light settings) and 16 s (3×3×3 k-mesh, spin-polarised) on 4 vCPUs (AMD EPYC).", "r²SCAN single point, 12 runs (spin-polarised): from 11 s (19 atoms, 80 k-points, light settings) to 1.7 min (38 atoms, 128 k-points) on 16 vCPUs, summing to 7.1 min.", "r²SCAN relaxation (19 atoms, 108 k-points, spin-polarised, 5 steps): 23 s on 16 vCPUs (AMD EPYC).", "r²SCAN single point (19 atoms, 80 k-points, spin-polarised, light settings): 56 s on 16 vCPUs (AMD EPYC).", "r²SCAN single point with band energies (19 atoms, 256 k-points, bands at 69 k-points, spin-polarised): 54 s on 16 vCPUs (AMD EPYC).", "Together these used 2.5 vCPU-hours."]}}